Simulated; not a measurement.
{"formula": "LuAl2", "space_group": "Fd-3m", "property": "orbital make-up of the electronic states", "method": {"name": "r²SCAN, with Löwdin's projections of the states", "program": "our DFT code", "known_error": "In our tests on 61 crystals, our DFT code and VASP agreed within 0.05 eV on a centre and 1 point on a share nine times in ten, but another choice of orbitals often changes a share by 10 to 60% of itself, and typically moves a centre by 0.1 eV, or by 0.3 for an early metal's d and 0.7 for a metal's p."}, "notes": ["Our DFT code projects the states on free atoms' orbitals, made orthogonal by Löwdin's method, and our own script averages over energy, so counts and shares are approximate.", "A shell's centre is the mean energy of the middle 80% of its filled states, over all its element's atoms, and its marks are the means around their 10% and 90% points. Its count includes its share of the bonds, so a formally empty shell has one too.", "Energies are from the Fermi level, and states are counted down to −12 eV, or −17 for Lu 5d and Al 3p. A shell may have gaps between its marks, so its centre is a mean and needn't be a level. Weight in a distant band can pull a mark far out, and the centre too.", "Densities of states are of both spins, and are converged to about 5%, except beside narrow peaks and in dips. Those at the Fermi level are averaged over about 0.1 eV, so beside a steep edge they take in its tail.", "The rest of the states lies in shells that aren't named, such as most elements' outer s, or in no orbital, as between the atoms. Most metals' empty p shells aren't projected on, so their neighbours' counts and shares take in part of that weight.", "The d shell of Lu is wide enough to take in part of the neighbours' states, so its weight in the filled states and at the Fermi level can be too high.", "r²SCAN puts Lu's filled 4f levels too high, so their centre is too shallow.", "These states are calculated without spin–orbit coupling, which would split Lu 4f."], "caution": "The crystal's structure or ground state is in some doubt; see the notes after the results.", "structure": {"origin_choice": 2, "cell": {"a": 7.703}, "sites": [["Lu", "8a", 0.125, 0.125, 0.125], ["Al", "16d", 0.5, 0.5, 0.5]], "relaxed_in": "r²SCAN", "starting_structure": "a calculated one from the Materials Project"}, "values": {"filled_shells": {"Lu 5d": {"electrons_per_atom": 2.3, "centre_eV": -2.03, "lower_mark_eV": -5.9, "upper_mark_eV": -0.2}, "Lu 4f": {"electrons_per_atom": 14.0, "centre_eV": -4.76, "lower_mark_eV": -4.8, "upper_mark_eV": -4.7}, "Al 3p": {"electrons_per_atom": 2.2, "centre_eV": -3.36, "lower_mark_eV": -7.4, "upper_mark_eV": -0.7}}, "states_at_the_fermi_level_per_eV_per_atom": 0.56, "mean_states_per_eV_per_atom_in_ranges_from_the_fermi_level": {"−1.5 to 0 eV": 0.5, "−0.3 to 0 eV": 0.66, "0 to 0.3 eV": 0.4, "0 to 1.5 eV": 0.39}, "shares_at_the_fermi_level_percent": {"Lu 5d": 56, "Al 3p": 33, "the rest": 10}, "states_at_the_fermi_level_per_eV_per_atom_of_its_element": {"Lu 5d": 0.95, "Lu 4f": 0.003, "Al 3p": 0.28}}, "ground_state": {"method": "r²SCAN", "program": "our DFT code", "energy_above_hull_meV_per_atom": 0, "magnetic_order": "none"}, "notes_on_the_results": {"notes": ["Within 1.5 eV of the Fermi level the density of states, per eV and atom and averaged over about 0.1 eV, is highest (0.81) at the upper end of that range. Within 1.5 eV of the Fermi level it is lowest (0.21) at +0.60 eV.", "The remaining notes are on the crystal's structure and ground state.", "Learned potentials relaxed some other structures of this formula and put them higher, and DFT didn't calculate them, so one may still be lower."]}, "run_times": {"this_property": ["Our DFT code, r²SCAN single point with density of states (6 atoms, 8×8×8 k-mesh, 15×15×15 k-mesh for the density of states): 14 s on 4 vCPUs (AMD EPYC)."]}}